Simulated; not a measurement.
{"formula": "ZrRh6Ge3P", "space_group": "P-6m2", "property": "relaxed structure and formation energy", "method": {"name": "r²SCAN", "program": "dft", "known_error": "On alloys and other crystals with few anions or none in our tests, it missed measured formation enthalpies by 0.05 eV per atom and volumes by 1.5% on average. Its competing phases and elements may have used any of our builds. Put on one zero, their energies agreed within 0.13 meV per atom in nine of ten, but about one magnetic run in fifty ended in another state."}, "notes": ["A learned potential took the relaxation's first steps, and DFT finished it. No distortion of lower symmetry was looked for, except any that an order of spins or orbitals brings, so the crystal may be unstable against one.", "The hull is built from a list of measured and predicted phases of these elements, in the same method. Most of those were relaxed by a learned potential and then loosely by DFT, which in a few left the potential's cell as it was.", "In our tests the cohesive energies of 22 transition metals missed by 0.4 eV per atom on average, and a compound carries its elements' errors in proportion.", "The states at the Fermi level are averaged over about 0.1 eV.", "A label such as Rh1 counts that element's sites, in the structure's order.", "Our list of phases has no other structure of this formula, so none was compared."], "structure": {"cell": {"a": 7.023, "c": 3.788}, "sites": [["Zr", "1a", 0, 0, 0], ["Rh", "3j", 0.527, 0.473, 0], ["Rh", "3k", 0.1996, 0.8004, 0.5], ["Ge", "3k", 0.8056, 0.1944, 0.5], ["P", "1c", "1/3", "2/3", 0]], "relaxed_in": "r²SCAN", "before_relaxation": {"source": "a calculated one, made by putting other elements into a structure from the Materials Project or the Crystallography Open Database and relaxing it with the learned potential PET-OMat", "space_group": "P-6m2", "cell": {"a": 7.091, "c": 3.801}, "sites": [["Zr", "1a", 0, 0, 0], ["Rh", "3j", 0.5271, 0.4729, 0], ["Rh", "3k", 0.1996, 0.8004, 0.5], ["Ge", "3k", 0.8051, 0.1949, 0.5], ["P", "1c", "1/3", "2/3", 0]]}}, "values": {"formation_energy_eV_per_atom": -0.74, "energy_above_hull_meV_per_atom": 32, "cohesive_energy_eV_per_atom": 5.59, "band_gap_eV": 0.0, "states_at_fermi_level_per_eV_per_atom": 0.45, "unenhanced_sommerfeld_coefficient_mJ_per_K2_per_mol_of_atoms": 1.06, "density_g_per_cm3": 9.83, "volume_Å3_per_atom": 14.71, "magnetic_order": "none", "dimensions_of_bonding": 3, "is_polar": false, "nearest_neighbours_Å": {"Rh–P": 2.36, "Rh–Ge": 2.4, "Zr–Ge": 3.03}, "neighbours": {"Zr": "6 Ge at 3.03 Å, 6 Rh at 3.08 Å and 2 Zr at 3.79 Å [6 more Rh at 3.53 Å]", "Rh1": "1 P at 2.36 Å, 4 Ge at 2.54 Å and 6 Rh (4 at 2.82 and 2 at 2.94 Å)", "Rh2": "2 Ge at 2.40 Å, 2 P at 2.50 Å, 6 Rh at 2.82 Å and 2 Zr at 3.08 Å", "Ge": "6 Rh (2 at 2.40 and 4 at 2.54 Å), 2 Ge at 2.93 Å and 2 Zr at 3.03 Å", "P": "9 Rh (3 at 2.36 and 6 at 2.50 Å) [PRh₉ tricapped trigonal prism]"}, "lowest_mixture_of_other_formulas": [{"formula": "ZrRh3Ge2", "space_group": "P6_3/mmc", "share_of_atoms": 0.545, "formation_energy_eV_per_atom": -0.806, "structure_is_from": "Alexandria"}, {"formula": "Rh2P", "space_group": "Fm-3m", "share_of_atoms": 0.273, "formation_energy_eV_per_atom": -0.844, "structure_is_from": "the Materials Project"}, {"formula": "RhGe", "space_group": "Pnma", "share_of_atoms": 0.182, "formation_energy_eV_per_atom": -0.558, "structure_is_from": "the Materials Project"}], "energy_above_that_mixture_meV_per_atom": 32}, "notes_on_the_results": {"notes": ["The formation energy is relative to ω-Zr (lower in r²SCAN than its usual form), fcc Rh, diamond Ge and black P (measured enthalpies usually start from red P or else from white P, which lies higher).", "No lower state came from starting with parallel spins."]}, "run_times": {"relaxation_and_ground_state": ["The learned potential PET-MAD, first guess at the structure, which DFT may not use (11 atoms): 10 s on 4 vCPUs (Intel Xeon).", "r²SCAN single point, 5 runs (11 atoms): from 9 s (225 k-points, light settings) to 21 s (96 k-points, spin-polarised) on 4 vCPUs (AMD EPYC), summing to 81 s.", "r²SCAN relaxation (11 atoms, 270 k-points, 5 steps): 25 s on 4 vCPUs (AMD EPYC).", "r²SCAN single point with band energies (11 atoms, 396 k-points, bands at 144 k-points): 16 s on 16 vCPUs (AMD EPYC).", "Together these used 12 vCPU-minutes."]}}